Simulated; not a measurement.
{"formula": "LuCu2O4", "space_group": "C2/c", "property": "lattice thermal conductivity", "of": {"temperature_K": 300}, "method": {"name": "the phonons' Boltzmann equation with three-phonon, four-phonon and isotope scattering but none by spins, and wave-like tunnelling between branches, on forces from r²SCAN", "program": "The DFT code, phono3py 4.13 and FourPhonon 1.3, with our own scripts for the force constants", "known_error": "In our test of r²SCAN near 300 K on 44 crystals that are bonded in three dimensions, it lay typically 13% above single crystals' measured values and 50% above polycrystals', and one in ten was off by a factor of 2. None of those was a metal or a magnet, or held hydrogen."}, "notes": ["The crystal is taken as perfectly ordered, and any mixing of its elements on one kind of site, as in a solid solution, would usually lower the conductivity, and greatly if their masses differ widely.", "The conductivity is a mean over directions, for the perfect lattice as it is at 0 K, whether or not that survives to this temperature.", "The force constants were fitted to the forces in 98 randomly displaced supercells, with Born charges found by perturbation theory with PBEsol+U, on the crystal as relaxed in that, with a U of 7 eV on Cu.", "The forces are those of the antiferromagnetic state that was calculated, at 0 K. Heat that the spins carry is left out, and so is their scattering of phonons. That scattering would lower the lattice's part, above all where the spins are disordered. In our test at 300 K, MnF₂, MnO and MnTe, and NiO and Fe₂O₃ with a U, came out at 0.7 to 1.4 times their measured conductivities, but Cr₂O₃ at 3.4 times.", "The strongest bonds set the cubic forces' share, which says little of a loosely held atom.", "The carriers' medians are weighted by the heat that each mode carries, and that of the free path needn't be the product of the other two. These medians follow whichever modes still carry the heat, so more scattering can raise them.", "Branches are counted from the lowest at each wavevector.", "The phonons' mesh has 630 wavevectors, and a listed mode's share of the heat is that of all its equivalent wavevectors together. The modes nearest Γ also stand for the longer waves that the mesh misses, so their shares, and those of the lowest frequencies, depend on the mesh.", "Tunnelling between branches is in the conductivity, and is left out of the shares of the heat and of the medians.", "The grains' walls are taken to scatter every phonon. The values by axis within one grain have the bulk crystal's tunnelling.", "An element's sites are numbered in the order in which the structure lists them.", "The heat capacity and the diffusivity too are the vibrations' alone.", "Wavevectors q are in the reciprocal axes of the conventional cell.", "The remaining notes are on the crystal's structure and ground state.", "r²SCAN can choose the wrong magnetic order, or give one to a crystal that really has none."], "caution": "The crystal's structure or ground state is in some doubt; see the notes after the results.", "structure": {"cell": {"a": 7.741, "b": 9.492, "c": 5.531, "beta": 133.64}, "sites": [["Lu", "4e", 0, 0.3752, 0.25], ["Cu", "4a", 0, 0, 0], ["Cu", "4c", 0.25, 0.25, 0], ["O", "8f", 0.1563, 0.1794, 0.2028], ["O", "8f", 0.2055, 0.4258, 0.0965]], "relaxed_in": "r²SCAN", "starting_structure": "a guess, made by putting other elements into another crystal's structure, and relaxing or resizing it with learned potentials"}, "values": {"conductivity_W_per_m_K": 14, "conductivity_by_axis_W_per_m_K": {"a": 14, "b": 14, "c": 15}, "principal_conductivities_W_per_m_K": [13, 14, 15], "isotopically_pure_conductivity_W_per_m_K": 14, "conductivity_in_100_nm_grains_W_per_m_K": 7.1, "conductivity_by_axis_within_one_100_nm_grain_W_per_m_K": {"a": 7.0, "b": 7.7, "c": 7.0}, "frequency_below_which_heat_is_carried_in_100_nm_grains_cm-1": {"50%": 78, "90%": 248}, "percent_of_heat_by_the_lowest_three_branches_in_100_nm_grains": 72, "lattice_thermal_diffusivity_mm2_per_s": 4.6, "isochoric_heat_capacity_MJ_per_m3_K": 3.06, "heat_carriers": {"median_free_path_nm": 100, "median_speed_km_per_s": 2.9, "median_lifetime_ps": 29, "percent_of_heat_capacity_that_carries_half_the_heat": 0.73}, "frequency_below_which_heat_is_carried_cm-1": {"50%": 60, "90%": 149}, "percent_of_heat_by_frequency_cm-1": {"0 to 50": 38, "50 to 100": 44, "100 to 150": 8, "150 to 200": 3, "200 to 250": 2, "250 to 300": 1, "over 300": 4}, "percent_of_heat_by_branch": {"1": 36, "2": 25, "3": 24, "4": 2, "5": 1, "6": 1, "7 to 42": 11}, "modes_that_carry_the_most_heat": [{"branch": 1, "at": "q = (1/7, 0, −1/9)", "equivalent_wavevectors": 2, "frequency_cm-1": 15, "speed_km_per_s": 2.2, "lifetime_ps": 540, "percent_of_heat": 2.8}, {"branch": 3, "at": "q = (1/7, 0, 0)", "equivalent_wavevectors": 2, "frequency_cm-1": 47, "speed_km_per_s": 5.5, "lifetime_ps": 67, "percent_of_heat": 2.7}, {"branch": 3, "at": "q = (1/7, 0, −1/9)", "equivalent_wavevectors": 2, "frequency_cm-1": 42, "speed_km_per_s": 5.9, "lifetime_ps": 60, "percent_of_heat": 2.2}, {"branch": 3, "at": "q = (0, 0, 1/9)", "equivalent_wavevectors": 2, "frequency_cm-1": 50, "speed_km_per_s": 5.3, "lifetime_ps": 60, "percent_of_heat": 2.1}, {"branch": 3, "at": "q = (1/7, 1/5, −1/9)", "equivalent_wavevectors": 4, "frequency_cm-1": 60, "speed_km_per_s": 5.9, "lifetime_ps": 29, "percent_of_heat": 2.0}, {"branch": 2, "at": "q = (0, 1/5, 0)", "equivalent_wavevectors": 2, "frequency_cm-1": 21, "speed_km_per_s": 3.0, "lifetime_ps": 180, "percent_of_heat": 1.9}, {"branch": 3, "at": "q = (0, 1/5, 0)", "equivalent_wavevectors": 2, "frequency_cm-1": 49, "speed_km_per_s": 6.7, "lifetime_ps": 36, "percent_of_heat": 1.8}, {"branch": 2, "at": "q = (1/7, 0, −1/9)", "equivalent_wavevectors": 2, "frequency_cm-1": 21, "speed_km_per_s": 3.0, "lifetime_ps": 180, "percent_of_heat": 1.8}], "heat_capacity_weighted_anharmonic_linewidth_percent_of_frequency": 0.97, "cubic_forces_at_classical_thermal_displacements_percent_of_harmonic": 16, "four_phonon_percent_of_heat_carrying_phonons_scattering": 3, "tunnelling_percent_of_conductivity": 2}, "ground_state": {"method": "r²SCAN", "program": "dft", "energy_above_hull_meV_per_atom": 0, "magnetic_order": "antiferromagnetic"}, "notes_on_the_results": {"notes": ["The direction of the lowest principal value lies 18° from the normal to b and c.", "The conductivity would be 3% higher without four-phonon scattering, and unchanged in the relaxation-time approximation.", "Our own correction for the longest sound waves, which phono3py's mesh samples poorly, gives 15% of the conductivity.", "Tunnelling isn't calculated again for the mean values without four-phonon scattering, with one isotope of each element and in grains, but is held at 0.27 W/(m K).", "By the fitted force constants, the lowest optical mode at Γ is 135 cm⁻¹, with 99% of its kinetic energy on Lu; and the lowest mode of the waves that double the cell, at q = (1/2, 1/2, 1/2), is 74 cm⁻¹, with 74% of its kinetic energy on Lu, 13% on Cu (13% on Cu1) and 13% on O.", "A separate calculation of its harmonic spectrum, by frozen waves, found no imaginary mode at its own wavevectors.", "The remaining notes are on the crystal's structure and ground state.", "Without a U, the gap in r²SCAN of a compound with moments on an open d shell can be several times too narrow."]}, "run_times": {"this_property": ["Drawing of randomly displaced supercells: 2 s on 4 vCPUs (Intel Xeon).", "r²SCAN single point, 104 runs (spin-polarised): from 38 s (42 atoms, 32 k-points) to 5.2 min (70 atoms, 24 k-points) on 16 vCPUs, summing to 2.9 h.", "PBEsol+U single point, 4 runs (14 atoms, spin-polarised): from 8 s (32 k-points, light settings) to 21 s (4×4×4 k-mesh) on 4 vCPUs (AMD EPYC), summing to 57 s.", "PBEsol+U single point (14 atoms, 256 k-points, spin-polarised): 21 s on 16 vCPUs (AMD EPYC).", "PBEsol+U search for the lowest filling of the orbitals, 2 runs (14 atoms, 16 k-points, spin-polarised, light settings): 11 s each on 4 vCPUs (AMD EPYC).", "PBEsol+U relaxation (14 atoms, 128 k-points, spin-polarised, 7 steps): 21 s on 16 vCPUs (AMD EPYC).", "PBEsol+U single point with band energies, 3 runs (14 atoms, 256 k-points, spin-polarised): from 19 s (bands at 30 k-points) to 34 s (bands at 447 k-points) on 16 vCPUs (AMD EPYC), summing to 73 s.", "PBEsol+U DFPT permittivity and Born charges with their ground state (14 atoms, 256 k-points, 1,760-point k-mesh for the field's response in a reduced basis, spin-polarised): 25 min on 32 vCPUs (Intel Xeon).", "phono3py and FourPhonon, phonon Boltzmann transport with three-phonon scattering and randomly sampled four-phonon processes, after a fit of force constants to given forces (14 atoms, 630 three-phonon q-points): 4.6 min on 16 vCPUs (AMD EPYC).", "Together these used 61 vCPU-hours."]}}